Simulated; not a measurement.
{"formula": "Pb6SeS5", "space_group": "C2/m", "property": "refractive index and optical absorption", "method": {"name": "r²SCAN with spin–orbit coupling, by independent particles, with the shift that would give HSE06's gap without the coupling, and without excitons, local fields or phonons", "program": "dft"}, "notes": ["Optical spectrum by independent particles, in the DFT code with r²SCAN and spin–orbit coupling, on the structure that r²SCAN+rVV10 relaxed, without excitons, local fields or phonons. Each transition is smeared by 0.1 eV, which limits how well an onset is placed.", "The remaining notes are on the crystal's structure and ground state.", "The ground state's two gaps alone don't show whether spin–orbit coupling has inverted the bands.", "Without spin–orbit coupling, the gap in r²SCAN+rVV10 of a compound of Pb, Bi or Po can be far wider than the real one, as it is in PbTe and Bi₂Te₃.", "With spin–orbit coupling a gap in r²SCAN+rVV10 is usually too narrow, unless the bands are inverted, so it needn't be nearer the real one than the gap without."], "caution": "Some of these results are doubtful; see the notes after them.", "values": {"refractive_index_at_589_nm": null, "onset_of_direct_absorption_at_1_per_μm_eV": null}, "structure": {"cell": {"a": 7.317, "b": 12.682, "c": 7.319, "beta": 109.51}, "sites": [["Pb", "4i", 0.2546, 0, 0.7455], ["Pb", "8j", 0.2459, 0.3303, 0.7476], ["Se", "2a", 0, 0, 0], ["S", "2d", 0, 0.5, 0.5], ["S", "4g", 0, 0.3321, 0], ["S", "4h", 0, 0.1639, 0.5]], "relaxed_in": "r²SCAN+rVV10", "starting_structure": "a calculated one from the Alexandria database"}, "ground_state": {"method": "r²SCAN+rVV10", "program": "dft", "energy_above_hull_meV_per_atom": 3, "magnetic_order": "none"}, "notes_on_the_results": {"notes": ["Since the unshifted direct gap with the coupling is so narrow, none of the figures in these notes is given as a value.", "Every transition is moved up by 0.17 eV, which without the coupling would make the least direct gap 0.79 eV, as in HSE06. The coupling narrows r²SCAN's least direct gap by 0.50 eV, to 0.12 eV, which the shift makes 0.29 eV. It narrows r²SCAN's band gap by 0.50 eV, and the same change turns the 0.79 eV in HSE06 into 0.29 eV.", "Averaged over polarisations, absorption reaches 1 per μm (10⁴ cm⁻¹) at 0.29 eV, which is at the band gap of 0.29 eV, and 10 per μm at 0.29 eV. At 589 nm (2.10 eV) it is 33 per μm.", "Up to 7 eV, the mean ε₂, smoothed by 0.1 eV, has a peak of 29 at 3.2 eV.", "With the ions held, the mean permittivity is 35.19 in the static limit, for a long-wave index of 5.93 and a birefringence of 0.021. At 589 nm the mean refractive index is 4.54 (4.52 at 44° from c, 4.51 along b and 4.59 at 25° from a), with a birefringence of 0.088. That photon's energy lies above the direct gap, so the index there is the real part of a complex one, and can change fast with the wavelength. The mean index rises by 0.3594 from 656 to 486 nm, for an Abbe number of 9.8, which doesn't count, since the crystal absorbs at or near those wavelengths.", "Sunlight (AM1.5G) offers 69.0 mA/cm² above the band gap of 0.29 eV, of which a film 500 nm thick on a mirror, with no reflection at its front, absorbs 64.2. With only the radiative loss of a perfect absorber with that gap, the film's efficiency would be 4.1%.", "Without the coupling, by the same functional and shift, absorption would reach 1 per μm at 1.09 eV, which is 0.30 eV above its band gap of 0.79 eV; at 589 nm the absorption would be 14 per μm and the index 4.72; the film's efficiency would be 21.4%.", "The shift exceeds the unshifted direct gap with the coupling, so the strength of the absorption near the edge is uncertain. With the coupling the unshifted direct gap is under 0.15 eV. In this sum one k-point at so narrow a gap stands for its whole cell of the mesh, or is missed, so the absorption near the edge and the permittivity can be out several times over."], "on_the_method": {"known_error": "Our tests don't cover a spectrum that fails its checks."}}, "run_times": {"this_property": ["r²SCAN single point, 2 runs (12 atoms): 14 s (36 k-points) and 28 s (5×5×5 k-mesh) on 4 vCPUs (Intel Xeon).", "r²SCAN single point with band energies, 2 runs (12 atoms, 80 k-points): 11 s (bands at 32 k-points) and 35 s (bands at 129 k-points) on 16 vCPUs (Intel Xeon).", "HSE06 single point with band energies (12 atoms, 60 k-points, bands at 3 k-points): 55 s on 16 vCPUs (Intel Xeon).", "r²SCAN+SOC single point with band energies (12 atoms, 60 k-points, with a search for the band edges over many further k-points): 17 s on 16 vCPUs (AMD EPYC).", "r²SCAN+SOC ground state and band symmetries (12 atoms, 4×4×4 k-mesh): 50 s on 16 vCPUs (AMD EPYC).", "r²SCAN+SOC single point with independent-particle optics (12 atoms, 5×5×5 k-mesh, 10×10×10 k-mesh for the optics, 246 bands): 5.5 min on 16 vCPUs (AMD EPYC).", "r²SCAN single point with independent-particle optics (12 atoms, 5×5×5 k-mesh, 10×10×10 k-mesh for the optics, 123 bands): 39 s on 16 vCPUs (AMD EPYC).", "r²SCAN single point with independent-particle optics (12 atoms, 108 k-points, 123 bands, k·p interpolation between the k-points): 2.0 min on 4 vCPUs (Intel Xeon).", "Together these used 2.6 vCPU-hours."]}}